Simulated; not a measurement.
{"step": "Al(N(CH3)2)F* → AlF* + N(CH3)2*", "face": "Ni₂Al₃(10-11)", "about": "Part of a network of reactions for the thermal atomic layer deposition of Ni2Al3 on itself. The slab was cut from the crystal at rev-vdW-DF2's lattice (a = 4.023, c = 4.895 Å), and is 8.5 Å thick, with its lowest 56% of atoms held and Al outermost. In rev-vdW-DF2 it had the lowest surface energy of 27 endings of 9 low-index faces that aren't polar, each in its smallest cell, at chemical potentials midway between those of the film's equilibria with its two neighbouring solids. In rev-vdW-DF2's tests of this slab with Cl, CO and an adatom, a finer k-mesh than the energies' moved an energy of adsorption by up to 0.01 eV (0.9%), a wider cell (where the site was the same) by 0.01 eV (0.9%), and more held layers by 0.04 eV (2.9%), where the percentages are of those energies' mean size.", "method": "Plane-wave PAW DFT in our DFT code. rev-vdW-DF2 made the structures and vibrations, from starts that learned potentials proposed, and r²SCAN+rVV10, optB88-vdW and RPBE are single points on those structures. optB88-vdW is close kin to rev-vdW-DF2, so their agreement shows little, and RPBE has no dispersion, so it binds large fragments too weakly. A star marks what is adsorbed. Each fragment is alone in its cell on a clean face, where a film that grows is crowded and rough. Energies are electronic, with no zero-point energy unless they say so. The slab is Al60Ni30, with its lowest 50 atoms held, in a cell of 1.21 nm² by 25 Å, with a dipole correction. Its k-mesh is 2×2 shifted for structures and 3×3 for energies, which are extrapolated from a Gaussian smearing of 0.2 eV. Each energy had a search for lower electronic states. rev-vdW-DF2's also tested for a magnet, and the other methods have spin only where it found one. Wavenumbers are with the slab held still, so by the reduced mass the stretch of a bond to one of its atoms is too low, by up to about half where that atom is much the lighter. Reactants and products are each at their lowest found, and apart, from runs that aren't among those timed here. Atoms count as bonded within 1.22 times the sum of their covalent radii plus 0.1 Å, and hollows of different stacking aren't told apart.", "search": "The learned potential PET-MAD began 18 scans and 40 guesses with the bonds half made, and refined the lowest, which it also tried at 24 other places. Another learned potential climbed from 32 copies of the lowest tops. DFT tried 2 of the lowest paths, and a lower one may exist. Moves between sites and conformers are taken to be faster than the step. One calculator jumped between all these structures, which is the likely cause of any warning on its trajectory's energy.", "known_errors": ["Against 15 barriers of small molecules on Ru, Rh, Ir and NiAl, derived from measurements (three are those of functionals that match molecular beams, one of them RPBE), the mean absolute error was 0.41 eV (46% of the mean size) in rev-vdW-DF2, 0.50 (55%) in r²SCAN+rVV10, 0.35 (39%) in optB88-vdW and 0.16 (18%) in RPBE. On average rev-vdW-DF2 put the 7 from the gas 0.56 eV (77%) too low, the 5 splittings on the surface 0.29 eV (31%) too low and the 3 recombinations 0.28 eV (22%) too high. In rev-vdW-DF2, 29 differences between them of over 0.2 eV (0.87 on average) were 58% off, and 86% had the right sign. So rev-vdW-DF2 missed our pass mark (0.2 eV and 25%, with differences under 50% off and 85% right in sign). RPBE met it. Trends between faces are barely tested. No measured case had a halogen, a precursor or a large ligand, or was on Mo or a silicide.", "In all 26 whole reactions that were checked against tabulated enthalpies (of metal halides, carbonyls and RuO₄), all four methods put the way from the gaseous precursor to the film too far uphill, by a mean 1.6 to 1.9 eV a molecule (47% to 57% of the mean size). Their spread doesn't show this error, and how it's shared among the steps is unknown.", "A random 162 steps were searched again on PET-MAD alone, about three times as hard and from another seed. In rev-vdW-DF2 its top was over 0.1 eV lower (about 14% of a typical barrier) in 24, and that much higher in 11. Only 10 of the lower ones were converged saddles that lead to the products, and those were at most 0.5 eV lower.", "As a test of the program alone, VASP made r²SCAN+rVV10 single points on the same structures for 1099 steps of smaller fragments without spin. Its barriers differed from our DFT code's by a mean 0.004 eV (0.6% of their mean size), and by at most 0.03."], "outcome": "The top is a saddle that was converged on DFT's forces, with a negative curvature along its mode. DFT relaxations from its two sides gave the structures before and after it. Those could stop at 0.05 eV/Å, so either may be a shelf and no true minimum.", "top_above_the_reactants_eV": {"rev-vdW-DF2": 0.79, "r²SCAN+rVV10": 0.89, "optB88-vdW": 0.77, "RPBE": 0.75, "range": "0.14 eV, 18% of their mean size (0.12 eV without RPBE)"}, "reaction_energy_eV": {"rev-vdW-DF2": -0.21, "r²SCAN+rVV10": -0.11, "optB88-vdW": -0.19, "RPBE": -0.43, "range": "0.32 eV, 136% of their mean size (0.10 eV without RPBE)", "signs": "agree"}, "rates": {"about": "By transition-state theory, at kT/h over the highest in free energy of the top and the two sides, with no tunnelling, diffusion or count of equivalent paths. Where two fragments meet, a constant is per site, and is to be multiplied by both coverages. The adsorbate's atoms vibrate harmonically on a rigid slab, with imaginary modes and those under 50 cm⁻¹ raised to that, which understates the entropy of what is loosely bound.", "°C": [200, 300, 400], "forward": {"rev-vdW-DF2_zero_point_change_to_the_top_eV": -0.05, "rev-vdW-DF2_prefactor_over_the_top_at_300_°C_per_s": "6.4e+12", "log10_rate_constant_per_s": {"rev-vdW-DF2": [4.9, 6.3, 7.3], "r²SCAN+rVV10": [3.8, 5.4, 6.5], "optB88-vdW": [5.1, 6.5, 7.4], "RPBE": [5.2, 6.6, 7.6], "range": [1.4, 1.2, 1.1], "range_without_RPBE": [1.3, 1.1, 0.9]}}, "backward": {"rev-vdW-DF2_zero_point_change_to_the_top_eV": -0.03, "rev-vdW-DF2_prefactor_over_the_top_at_300_°C_per_s": "6.1e+12", "log10_rate_constant_per_s": {"rev-vdW-DF2": [2.5, 4.3, 5.6], "r²SCAN+rVV10": [2.4, 4.2, 5.5], "optB88-vdW": [2.8, 4.6, 5.8], "RPBE": [0.4, 2.6, 4.1], "range": [2.4, 2.0, 1.7], "range_without_RPBE": [0.4, 0.4, 0.3]}}}, "in_rev-vdW-DF2": {"apart": {"Al(N(CH3)2)F*": "Al to 4 Al; N to 1 Al", "AlF*": "Al to 4 Al", "N(CH3)2*": "N to 2 Al"}, "along_the_path": {"before": {"eV_against_the_top_on_the_structures_mesh": -0.8, "parting_Al1–N6_Å": 1.98, "bonded": "Al to 4 Al; N to 1 Al"}, "top": {"eV_against_the_top_on_the_structures_mesh": 0.0, "parting_Al1–N6_Å": 2.91, "bonded": "Al to 4 Al; N to 1 Al"}, "after": {"eV_against_the_top_on_the_structures_mesh": -0.6, "parting_Al1–N6_Å": 3.61, "bonded": "Al to 4 Al; N to 2 Al"}}, "at_the_top": {"bonds_to_the_slab_Å": {"Al1–Al(s)": [2.54, 2.64, 2.7, 2.76], "N6–Al(s)": [1.9]}, "own_bonds_Å": {"C2–N6": 1.46, "N6–C7": 1.46, "Al1–F11": 1.68}, "bader_charge_e": "not given, as its basins were doubtful", "work_function_eV": {"clean": 3.87, "with_it": 4.27}, "largest_move_of_a_slab_atom_Å": 0.45, "wavenumbers_cm-1": "156i 79 87 111 129 158 161 183 207 226 246 274 279 484 768 922 1028 1063 1112 1118 1210 1377 1393 1399 1416 1435 1458 2849 2865 2901 2917 2926 2953", "structure_Å": "Al1 0.00 0.00 1.90; C2 2.24 2.76 2.83; H3 2.13 2.14 3.74; H4 3.10 2.36 2.26; H5 2.49 3.79 3.14; N6 1.02 2.73 2.02; C7 -0.11 3.17 2.84; H8 -1.05 3.11 2.27; H9 0.03 4.21 3.18; H10 -0.23 2.54 3.74; F11 0.10 0.14 3.57; Al(s) -1.56 1.12 0.00; Al(s) 1.72 -0.79 0.06; Al(s) 1.06 1.97 0.28; Al(s) -0.99 -1.62 0.20"}}, "run_times": ["a search for a fragment's poses with the learned potential PET-MAD (101 atoms): 545 s on 16 vCPUs (AMD EPYC).", "a search for a step's saddles with the learned potential PET-MAD (101 atoms): 1,182 s on 16 vCPUs (AMD EPYC).", "rev-vdW-DF2 search for a saddle and its ends in our DFT code, with the learned potential PET-MAD choosing the steps (101 atoms): 1,527 s on 16 vCPUs (Intel Xeon).", "rev-vdW-DF2 relaxation of a slab in our DFT code (90 atoms): 31 s on 16 vCPUs (AMD EPYC).", "rev-vdW-DF2 single point on a slab in our DFT code, with a search for lower electronic states, 3 runs (90 to 101 atoms): 43 to 650 s each on 16 vCPUs (AMD EPYC, Intel Xeon).", "r²SCAN+rVV10 single point on a slab in our DFT code, with a search for lower electronic states, 2 runs (90 to 101 atoms): 135 to 194 s each on 16 vCPUs (AMD EPYC).", "optB88-vdW single point on a slab in our DFT code, with a search for lower electronic states, 2 runs (90 to 101 atoms): 32 to 44 s each on 16 vCPUs (AMD EPYC).", "RPBE single point on a slab in our DFT code, with a search for lower electronic states, 2 runs (90 to 101 atoms): 42 to 79 s each on 16 vCPUs (AMD EPYC, Intel Xeon).", "searches for saddles and their ends with a learned potential, and not DFT (101 atoms): 17 s on one shared H100.", "rev-vdW-DF2 force constants of an adsorbate by finite differences in our DFT code, 2 runs (101 atoms): 724 to 806 s each on 16 vCPUs (AMD EPYC, Intel Xeon)."]}